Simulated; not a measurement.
{"material": "amorphous SiO₂/largely crystalline HfO₂ with an oxide layer of C, at 3.6×10¹⁴ cations/cm²", "family": "thinner and thicker dipole layers between amorphous silica and largely crystalline hafnia", "design": {"dopant": "C", "codopant": null, "share": 50, "cations": 4}, "added_cations_1e14_per_cm2": {"C": 3.63}, "method": "Learned potentials made this structure. NEP89 quenched the two films, and PET-MAD relaxed them, and then, with every mass set to 25 u, melted the middle of the stack at 5000 K, held it at 3200 K for 4.5 ps, cooled it to 1400 K in 9 ps and then to 100 K, and relaxed it. r²SCAN at 500 eV (PAW, Γ point, dipole correction) then relaxed it for up to 12 steps, towards 0.12 eV/Å. Atoms tagged 0 stayed where the potentials put them, and those tagged 2 moved as one body. The undoped stacks' and crystalline oxides' values were calculated beforehand in the DFT code, with the same PAW files. A threshold shift is the vacuum step of a blank, which is the same stack with a layer of HfO₂, less this stack's. In trials with C alone, at eight cations a cell, no chain of bonds joined the silica to the hafnia in 12 of 16 cells. The shift of such a cell is that of two separate faces with the oxide between them, and not of a bonded gate stack. About half of the carbon was free CO₂. The blank's layer has as many cations as this one. What HSE06 adds to the blank is taken from a blank with eight. No cell was tested for whether bonds still join the silica to the hafnia.", "check_against_measurements": "At this dose the method failed its check. With La, Al and Y, mean shifts from the blank were 0.165 V off, where predicting no shift gives 0.166, though the three came out in the measured order. From the stack with no layer, which wasn't the check's zero, they were 0.05 V off. The measured values were interpolated or scaled from other doses, and the other elements and quantities are unchecked at this one. No measured shift was compared for C.", "limits": "There is no silicon channel, gate metal or fixed charge, and the layer was put at the interface by hand. The potentials have no explicit long-range electrostatics. PET-MAD's energies favour large dipoles more than r²SCAN's do, so it probably exaggerates differences between layers. The slab's free faces can set its gap. The melt's height is fixed by an assumed volume for each oxide, which the added thickness mostly repeats.", "note": "This is one small glass. Its step scatters from glass to glass by 0.6 to 1.2 V, depending on the layer, so only the mean of many is a prediction. A state's shares are as the DFT code divides it among the atoms, and another division would give other shares.", "zero_of_the_shifts": "The blank only adds HfO₂ to HfO₂, which should shift nothing, yet its vacuum step lies 0.21 ± 0.05 V from that of the stack with no layer, for an unknown cause. So the zero of these shifts is unsure by about that much, and those from the blank were mostly more negative than the measured ones.", "r2SCAN": {"vacuum_step_hafnia_less_silica_eV": -1.606, "slab_gap_eV": 4.353, "highest_filled_state_shares": {"Si": 0.0, "O": 0.94, "Hf": 0.06, "C": 0.0}, "lowest_empty_state_shares": {"Si": 0.0, "O": 0.41, "Hf": 0.59, "C": 0.0}, "threshold_shift_V": -0.218, "largest_force_left_eV_per_angstrom": 0.124, "dopants": {"C": {"effective_coordination_number": 2.63, "oxygen_bond_angstrom": 1.249, "share_of_its_oxygens_on_Si": 0.27, "share_of_its_oxygens_on_Hf": 0.45}}, "Si_O_Si_bridges": 45, "oxygens_on_one_Si": 6, "O_O_bonds": 0}, "structure_from_the_learned_potentials": {"cell_angstrom": [10.5, 10.5, 28.0], "elements": "Si O Si O O O O O O Si O O Si O O O Si O O O Si O O O Si O O O O O Si O Si Si Si Si Si Si O O O O O Si Si O O O Si O O Si O Si Si O O Si O Si O O O O Si O O O O O Si O O Hf O O O O O O O O Hf Hf O Hf O O Hf O O O O O O O O O Hf Hf Hf Hf Hf Hf Hf O Hf O O O O O Hf Hf Hf Hf O O O Hf O O O Hf O O O Hf O O O O O Hf Hf O O O O Hf O Hf O O O C O C O O C O O O O C", "tags": "001010011000010001111111000001010000111000110110110101100110010001101110211221221112112121212112221212111221111211212211222211222212122112121221111111111111", "positions_angstrom": [[4.132, 8.754, 5.725], [2.688, 8.373, 5.024], [10.0, 9.743, 11.791], [7.721, 10.191, 6.087], [8.768, 8.703, 12.14], [3.812, 10.216, 6.333], [1.936, 1.716, 5.844], [3.598, 3.203, 9.854], [5.272, 9.697, 10.317], [5.612, 3.394, 6.437], [0.353, 2.418, 7.934], [10.269, 0.332, 6.44], [8.254, 7.881, 8.261], [9.186, 2.894, 10.137], [8.756, 3.938, 7.696], [3.432, 5.638, 8.144], [9.342, 2.672, 8.527], [3.343, 0.36, 10.625], [2.133, 7.037, 11.982], [5.417, 1.739, 9.807], [3.594, 7.478, 11.412], [5.939, 4.536, 10.443], [7.575, 2.293, 12.26], [1.234, 6.466, 9.641], [0.407, 1.832, 6.395], [3.043, 1.366, 8.113], [9.001, 9.326, 8.244], [4.945, 4.82, 6.014], [0.233, 7.231, 5.345], [0.49, 8.798, 10.879], [9.237, 6.753, 5.784], [3.523, 7.631, 9.792], [8.638, 3.799, 6.069], [2.546, 6.866, 8.769], [3.883, 5.871, 6.589], [1.753, 7.31, 5.871], [0.81, 7.189, 11.028], [6.543, 2.882, 13.387], [5.112, 2.153, 13.671], [9.83, 2.774, 5.568], [2.514, 5.866, 5.693], [5.71, 3.415, 8.042], [10.248, 2.387, 12.598], [0.799, 1.453, 13.471], [7.04, 8.724, 5.867], [6.151, 4.407, 13.029], [0.424, 10.415, 12.966], [8.46, 1.379, 8.049], [5.245, 3.37, 9.577], [9.256, 0.497, 11.076], [4.424, 7.41, 6.613], [8.512, 7.283, 11.363], [5.634, 8.903, 5.063], [6.018, 5.447, 11.799], [9.05, 2.047, 11.536], [9.16, 6.843, 7.406], [8.917, 5.226, 5.356], [3.778, 1.572, 9.568], [8.121, 7.441, 9.791], [3.354, 1.25, 6.545], [6.888, 8.104, 7.389], [9.941, 6.493, 11.543], [7.098, 3.296, 5.772], [4.581, 2.198, 6.033], [8.854, 0.055, 7.199], [2.367, 1.93, 13.238], [3.298, 1.576, 15.643], [1.863, 7.658, 7.49], [5.942, 6.921, 18.242], [4.72, 6.422, 11.861], [3.57, 2.41, 14.296], [8.114, 7.74, 5.121], [9.111, 1.504, 22.922], [2.437, 5.084, 15.986], [0.595, 6.515, 17.458], [6.302, 1.501, 22.972], [9.112, 5.006, 22.92], [8.023, 8.542, 19.334], [1.372, 3.252, 21.161], [3.867, 8.502, 22.923], [3.647, 6.981, 14.422], [2.334, 10.28, 17.432], [1.64, 8.341, 17.516], [10.406, 10.25, 22.549], [4.857, 4.709, 18.102], [3.628, 3.219, 18.851], [3.862, 1.508, 22.918], [2.215, 3.485, 17.224], [7.739, 1.503, 21.449], [8.503, 6.713, 17.25], [3.903, 6.751, 20.964], [0.811, 5.473, 15.027], [9.118, 8.504, 22.923], [7.609, 2.823, 14.735], [3.09, 6.797, 17.044], [3.859, 5.006, 22.924], [6.301, 5.002, 22.974], [3.897, 3.259, 20.963], [6.718, 5.192, 17.541], [5.156, 6.752, 22.549], [6.981, 8.629, 17.548], [2.49, 5.004, 21.447], [9.24, 3.174, 18.811], [9.657, 6.636, 18.915], [4.028, 6.574, 18.844], [6.622, 3.253, 21.16], [10.409, 6.753, 22.545], [7.789, 4.838, 19.212], [8.368, 10.0, 17.179], [8.128, 1.503, 19.369], [10.412, 1.58, 18.099], [9.148, 3.251, 20.966], [10.09, 6.851, 15.706], [1.594, 1.549, 16.739], [7.739, 5.003, 21.449], [3.917, 0.035, 18.816], [9.151, 10.251, 20.965], [1.052, 5.003, 22.97], [3.405, 4.003, 14.668], [9.308, 10.366, 18.81], [1.052, 1.502, 22.976], [6.308, 8.504, 22.975], [6.625, 10.252, 21.157], [5.151, 3.253, 22.547], [5.34, 9.55, 17.924], [4.893, 1.736, 18.581], [6.627, 6.754, 21.162], [5.159, 10.251, 22.547], [1.375, 10.253, 21.161], [3.902, 10.249, 20.966], [10.331, 4.766, 19.079], [9.152, 6.754, 20.963], [2.483, 1.571, 19.344], [2.494, 8.504, 21.449], [2.488, 1.503, 21.45], [6.714, 8.059, 15.526], [2.773, 5.087, 19.414], [1.378, 6.754, 21.155], [0.106, 8.644, 18.798], [10.402, 3.251, 22.549], [8.402, 3.525, 16.742], [7.743, 8.503, 21.45], [1.058, 8.501, 22.972], [2.971, 8.397, 19.226], [3.765, 9.217, 15.015], [7.229, 6.939, 15.186], [8.355, 6.901, 14.562], [4.242, 9.879, 10.892], [0.548, 1.555, 15.079], [3.788, 9.063, 11.879], [3.718, 8.108, 14.717], [0.649, 8.462, 15.755], [7.308, 6.396, 11.935], [6.238, 3.374, 16.408], [6.656, 5.843, 15.53], [7.394, 3.201, 15.964]]}, "structure_after_r2SCAN": {"cell_angstrom": [10.5, 10.5, 28.0], "elements": "Si O Si O O O O O O Si O O Si O O O Si O O O Si O O O Si O O O O O Si O Si Si Si Si Si Si O O O O O Si Si O O O Si O O Si O Si Si O O Si O Si O O O O Si O O O O O Si O O Hf O O O O O O O O Hf Hf O Hf O O Hf O O O O O O O O O Hf Hf Hf Hf Hf Hf Hf O Hf O O O O O Hf Hf Hf Hf O O O Hf O O O Hf O O O Hf O O O O O Hf Hf O O O O Hf O Hf O O O C O C O O C O O O O C", "tags": "001010011000010001111111000001010000111000110110110101100110010001101110211221221112112121212112221212111221111211212211222211222212122112121221111111111111", "positions_angstrom": [[4.132, 8.754, 5.725], [2.688, 8.373, 5.024], [9.891, 9.634, 11.71], [7.721, 10.191, 6.087], [8.684, 8.592, 12.11], [3.812, 10.216, 6.333], [1.936, 1.716, 5.844], [3.593, 3.122, 9.906], [5.404, 9.731, 10.695], [5.612, 3.394, 6.437], [0.353, 2.418, 7.934], [10.269, 0.332, 6.44], [8.254, 7.881, 8.261], [9.152, 2.853, 10.124], [8.756, 3.938, 7.696], [3.432, 5.638, 8.144], [9.342, 2.672, 8.527], [3.366, 0.254, 10.588], [2.052, 6.983, 11.965], [5.419, 1.671, 9.734], [3.516, 7.437, 11.418], [5.9, 4.505, 10.375], [7.433, 2.16, 12.104], [1.237, 6.4, 9.613], [0.407, 1.832, 6.395], [3.043, 1.366, 8.113], [9.001, 9.326, 8.244], [4.945, 4.82, 6.014], [0.233, 7.231, 5.345], [0.381, 8.694, 10.795], [9.237, 6.753, 5.784], [3.491, 7.657, 9.802], [8.638, 3.799, 6.069], [2.546, 6.866, 8.769], [3.883, 5.871, 6.589], [1.753, 7.31, 5.871], [0.743, 7.102, 10.983], [6.381, 2.712, 13.223], [4.974, 1.937, 13.5], [9.83, 2.774, 5.568], [2.514, 5.866, 5.693], [5.71, 3.415, 8.042], [10.108, 2.265, 12.535], [0.664, 1.322, 13.372], [7.04, 8.724, 5.867], [5.989, 4.25, 12.922], [0.312, 10.29, 12.88], [8.46, 1.379, 8.049], [5.218, 3.31, 9.554], [9.156, 0.386, 10.982], [4.424, 7.41, 6.613], [8.441, 7.176, 11.332], [5.634, 8.903, 5.063], [5.926, 5.365, 11.753], [8.936, 1.93, 11.456], [9.16, 6.843, 7.406], [8.917, 5.226, 5.356], [3.779, 1.499, 9.572], [8.074, 7.389, 9.766], [3.354, 1.25, 6.545], [6.888, 8.104, 7.389], [9.878, 6.388, 11.491], [7.098, 3.296, 5.772], [4.581, 2.198, 6.033], [8.854, 0.055, 7.199], [2.229, 1.764, 13.107], [3.121, 1.45, 15.522], [1.863, 7.658, 7.49], [5.659, 6.755, 18.057], [4.646, 6.365, 11.827], [3.445, 2.224, 14.15], [8.114, 7.74, 5.121], [8.798, 1.413, 22.698], [2.525, 4.931, 15.825], [0.312, 6.5, 17.363], [5.989, 1.411, 22.748], [8.799, 4.915, 22.695], [7.755, 8.395, 19.096], [1.059, 3.162, 20.936], [3.554, 8.412, 22.699], [3.672, 6.691, 14.385], [2.126, 10.183, 17.212], [1.362, 8.299, 17.265], [10.093, 10.16, 22.324], [4.377, 4.668, 17.485], [3.418, 3.136, 18.615], [3.549, 1.418, 22.694], [2.006, 3.386, 17.029], [7.426, 1.412, 21.225], [8.19, 6.58, 17.08], [3.59, 6.661, 20.739], [0.823, 5.29, 14.977], [8.805, 8.414, 22.698], [7.443, 2.67, 14.561], [2.803, 6.811, 16.844], [3.546, 4.915, 22.699], [5.988, 4.911, 22.749], [3.584, 3.169, 20.739], [6.401, 5.054, 17.277], [4.843, 6.662, 22.325], [6.72, 8.478, 17.306], [2.178, 4.913, 21.223], [8.915, 3.148, 18.61], [9.347, 6.735, 18.713], [3.727, 6.535, 18.61], [6.309, 3.162, 20.935], [10.096, 6.662, 22.32], [7.294, 4.555, 18.981], [8.0, 9.94, 16.972], [7.816, 1.443, 19.155], [10.112, 1.504, 17.896], [8.835, 3.161, 20.741], [9.967, 6.581, 15.542], [1.387, 1.476, 16.623], [7.426, 4.912, 21.224], [3.681, -0.064, 18.608], [8.838, 10.161, 20.741], [0.739, 4.913, 22.746], [3.36, 3.828, 14.454], [8.987, 10.357, 18.565], [0.739, 1.411, 22.752], [5.995, 8.414, 22.75], [6.312, 10.161, 20.932], [4.838, 3.162, 22.322], [5.058, 9.351, 17.761], [4.678, 1.628, 18.448], [6.314, 6.664, 20.938], [4.846, 10.16, 22.323], [1.062, 10.163, 20.936], [3.589, 10.159, 20.742], [9.888, 4.788, 18.913], [8.839, 6.664, 20.738], [2.216, 1.516, 19.057], [2.181, 8.413, 21.225], [2.175, 1.413, 21.225], [6.55, 7.892, 15.275], [2.564, 4.988, 19.196], [1.065, 6.664, 20.93], [-0.182, 8.692, 18.546], [10.089, 3.161, 22.325], [8.193, 3.491, 16.517], [7.43, 8.412, 21.226], [0.745, 8.411, 22.748], [2.647, 8.306, 19.034], [3.7, 8.943, 14.954], [7.075, 6.764, 14.965], [8.228, 6.698, 14.409], [4.272, 9.842, 11.044], [0.374, 1.443, 14.961], [3.69, 9.0, 11.937], [3.692, 7.823, 14.688], [0.41, 8.251, 15.488], [7.238, 6.281, 11.897], [6.043, 3.145, 16.231], [6.452, 5.684, 15.274], [7.204, 3.058, 15.776]]}, "run_times": ["melt and quench of 2 cells with the learned potential PET-MAD, 64 runs (156 atoms): 2,138 to 4,787 s each on 4 vCPUs (AMD EPYC, Intel Xeon).", "r²SCAN relaxation, 121 runs (156 atoms): 128 to 679 s each on 16 vCPUs (AMD EPYC, Intel Xeon).", "HSE06 single point, 3 runs (156 atoms): 426 to 552 s each on 16 vCPUs (AMD EPYC)."]}